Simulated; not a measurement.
{"formula": "TiSnO4", "space_group": "Cm", "property": "point defect", "of": {"defect": "Ti on Sn's site", "site": ["Sn", "2a", 0.6761, 0, 0.1499]}, "method": {"name": "HSE06 supercell at one k-point, with the atoms held where r²SCAN left them after a search in PBEsol, and corrected for its size", "program": "VASP 6.6.1, with our DFT code for the band gap and the permittivities, and pydefect 0.10.1 for the correction"}, "notes": ["Where Ti has a partly filled d or f shell, its levels are less sure, since its structures and spins come from semilocal functionals, and a hybrid too can misplace such a shell.", "An electron that might trap itself beside it wasn't sought. This Ti has no valence electron left to give once the defect's charge is 0, so at +2 the further holes are on the host's atoms. Only the nearest neighbours are listed, so longer bonds may be left out.", "In such a compound of Ti, HSE06's gap may be too wide as well as too narrow, and the levels' depths err with it.", "The remaining notes are on the crystal's structure and ground state.", "The gap in r²SCAN is typically 20 to 30% too narrow, by our tests."], "caution": "Some of these results are doubtful; see the notes after them.", "values": {"host_band_gap_eV": 3.67, "stable_charges": null, "transition_levels": [{"charges": "+2/0", "above_valence_band_eV": null, "below_conduction_band_eV": null}]}, "structure": {"cell": {"a": 9.078, "b": 6.603, "c": 7.346, "beta": 112.33}, "sites": [["Ti", "2a", 0, 0, 0], ["Ti", "2a", 0.02, 0, 0.5073], ["Ti", "2a", 0.3414, 0, 0.8175], ["Sn", "2a", 0.343, 0, 0.317], ["Sn", "2a", 0.6761, 0, 0.1499], ["Sn", "2a", 0.6811, 0, 0.6532], ["O", "2a", 0.1153, 0, 0.7772], ["O", "2a", 0.2446, 0, 0.5303], ["O", "2a", 0.4383, 0, 0.1052], ["O", "2a", 0.5667, 0, 0.8463], ["O", "2a", 0.7909, 0, 0.4534], ["O", "2a", 0.9136, 0, 0.1893], ["O", "4b", 0.0144, 0.297, 0.4802], ["O", "4b", 0.1692, 0.1922, 0.1442], ["O", "4b", 0.351, 0.3019, 0.829]], "relaxed_in": "r²SCAN", "starting_structure": "a calculated one from the Materials Project"}, "ground_state": {"method": "r²SCAN", "program": "our DFT code", "energy_above_hull_meV_per_atom": 34, "magnetic_order": "none"}, "notes_on_the_results": {"notes": ["Charges from +2 to −2 were calculated, in a supercell of 90 atoms whose images lie 9.9 Å apart. There, at one mean-value k-point, away from Γ, VASP relaxed 19 defect structures with PBEsol, and then, with r²SCAN, the best at each charge that the defect held. A relaxation stops, often at its first step in the second functional, once it is predicted to gain under 4 meV more in the first or 8 meV in the second, and that gain is counted. One that runs out of steps may have up to 50 meV left. The size correction (after Kumagai and Oba) uses a static permittivity of 19 to 59 by axis. Of three sites it is on the one that is lowest at a charge of 0, by 0.06 and 0.08 eV in PBEsol. Its other charges were started only there, and on another site its levels may differ.", "VASP then ran HSE06 on three of the defect's structures and on the perfect cell, with the atoms held. Those are the states that were stable in r²SCAN or might become so, with any other spin that lay lowest in PBEsol but that neither of the two could hold, and the hybrid hasn't tested any other charge. The valence-band top is the perfect cell's highest level, moved by r²SCAN's step from its k-point to the true top, and the gap of 3.7 eV is HSE06's by our DFT code. These values leave out spin–orbit coupling, which hardly changes the ground state's gap.", "The study in r²SCAN has these doubts. At a charge of +2, but for the move of the valence-band top to HSE06's, holes are bound hardly more deeply than in the perfect crystal, if at all, and may lie on the host. So that charge isn't counted. Whether a charge more positive than 0 is stable isn't known, since that turns on an energy that this method can't give. The hybrid ran only on its structures, so a level beside a charge of +2 isn't settled here either.", "As the Fermi level rises through the gap, the defect's charge seems to go from +2 to 0. (+2/0) isn't settled, and came out 0.46 eV above the valence-band top and 3.21 eV below the conduction-band bottom. It takes more than one electron at once (negative U), and there the charge +1 lies 0.16 eV higher. No negative state was found to be stable in the gap.", "Counting from the valence-band top, the study from r²SCAN's energies, in the same gap, has (+2/0) at 0.31 eV. Not all of that study's levels are settled.", "At a charge of 0, it has 6 O at 1.96 to 1.99 Å, where Sn had 6 O at 2.03 to 2.07 Å. At a charge of +2, it has 5 O at 1.84 to 2.01 Å, where Sn had 6 O at 2.03 to 2.07 Å (of which 1 O is now 2.29 Å away), and one O atom has moved 1.0 Å towards the defect's site, and two O have formed a bond of 1.49 Å.", "At a charge of +2, HSE06 leaves a force of 0.9 eV/Å, net of any in the perfect cell, on an atom, so that state might gain up to some tenths of an eV by relaxing.", "The remaining notes are on the crystal's structure and ground state.", "Another structure of this formula, one from the Materials Project in space group Cmmm, lies 9 meV per atom below the crystal."], "on_the_method": {"known_error": "This sort of defect wasn't checked systematically, but donors' levels deeper than 0.1 eV were 0.3 eV from measured ones on average, and anion vacancies' 0.5 eV."}}, "run_times": {"this_property": ["Our DFT code, r²SCAN single point (18 atoms, 48 k-points): 13 s on 4 vCPUs (AMD EPYC).", "Our DFT code, HSE06 single point (18 atoms, 48 k-points): 56 s on 16 vCPUs (AMD EPYC).", "Our DFT code, r²SCAN single point with band energies (18 atoms, 100 k-points, bands at 4 k-points): 22 s on 4 vCPUs (AMD EPYC).", "Our DFT code, r²SCAN DFPT Γ-point phonons, permittivity and Born charges with their ground state (18 atoms, 75 k-points, further k-points of its own for the field's response): 65 s on 16 vCPUs (AMD EPYC).", "pydefect, finite-size charge corrections, 20 runs: 2 to 4 s each on 4 vCPUs (AMD EPYC), summing to 53 s.", "Its runs, timed or not, include those on the perfect crystal, and the semilocal search for the defect's structures."]}}